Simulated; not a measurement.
{"formula": "Ba2NiWO6", "space_group": "Fm-3m", "property": "the elastic constants, and the bulk, shear and Young's moduli, in a hybrid", "method": {"name": "small strains in a hybrid, starting from the crystal as relaxed in B3LYP", "program": "dft", "run_in": "B3LYP", "as_run": ["The DFT code strained the relaxed crystal in B3LYP. Its stresses aren't corrected for its coarse k-mesh, since we make no such correction for a magnetic insulator."], "in_general": "The crystal is strained slightly along each independent direction, in the hybrid that relaxed it and its own magnetic order. Each cell's atoms are relaxed on a coarse k-mesh, and r²SCAN's change of stress on a fine one corrects for that, except in a magnetic or correlated insulator, or where a strain nearly closes r²SCAN's gap. The moduli are Hill's means at 0 K. The DFT code relaxes the crystal and each strained cell's atoms, and gives the stresses. Our own scripts combine them and fit the constants."}, "notes": ["The DFT code strained the relaxed crystal in B3LYP. Its stresses aren't corrected for its coarse k-mesh, since we make no such correction for a magnetic insulator."], "structure": {"cell": {"a": 8.162}, "sites": [["Ba", "8c", 0.25, 0.25, 0.25], ["Ni", "4a", 0, 0, 0], ["W", "4b", 0.5, 0.5, 0.5], ["O", "24e", 0.2629, 0, 0]], "relaxed_in": "B3LYP", "starting_structure": "a measured one from the Crystallography Open Database"}, "values": {"bulk_modulus_in_GPa": 132, "shear_modulus_in_GPa": 67, "Young's_modulus_in_GPa": 172}, "notes_on_the_results": {"notes": ["Elastic constants in GPa (atoms relaxed under strains of about 1%, averaged over magnetic domains): C₁₁ = 191, C₁₂ = 103, C₄₄ = 88.6.", "A polycrystal, by Hill's mean: bulk modulus 132 GPa, shear modulus 66.9 GPa, Young's modulus 172 GPa, Poisson's ratio 0.28."]}, "run_times": {"this_calculation": ["B3LYP relaxation in a fixed cell for the elastic constants, 5 runs (20 atoms, 25 k-points, spin-polarised): from 32 s (2 steps) to 83 s (4 steps) on 16 vCPUs (AMD EPYC), summing to 4.7 min."]}}